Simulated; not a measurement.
{"formula": "K3CaHP2O8", "space_group": "C2/m", "property": "surface energy and band edges", "of": {"face": "(1 0 0)", "termination": "O, with K at 1.44 Å beneath it as cut"}, "method": {"name": "r²SCAN on a slab, with HSE06 for the band edges that are marked so", "program": "dft", "known_error": "In our tests on ten faces, ionisation energies were on average 0.4 eV off in HSE06 and 0.8 in r²SCAN, and up to 1.1 and 1.7 too low (MgO), and seven faces' affinities 0.3 and 0.4 eV off on average, and up to 0.9 and 1.2; the surface energy is untested."}, "notes": ["The band edges are the crystal's own, and leave out the face's states in the gap.", "The cut isn't flat, but goes round some atoms.", "The cut breaks 23.6 K–O (2.81 to 2.88 Å) and 4.7 Ca–O (2.35 Å) bonds per nm², for the two new faces together.", "The slab is bare and stoichiometric. A learned potential (PET-OMat) chose its cut and starting positions, from which r²SCAN relaxed it, with its middle held. A reconstruction may have been missed.", "The remaining notes are on the crystal's structure and ground state.", "The gap in r²SCAN is typically 20 to 30% too narrow, by our tests."], "values": {"surface_energy_J_per_m2": 0.77, "ionisation_energy_eV": 7.12, "electron_affinity_eV": 1.27, "ionisation_energy_hse06_eV": 7.95, "electron_affinity_hse06_eV": 1.05, "gap_at_face_eV": 4.16, "filled_surface_states_above_valence_top_eV": 0.92, "empty_surface_states_below_conduction_bottom_eV": 0.76, "tensile_surface_stress_averaged_over_directions_N_per_m": 0.0, "outer_atoms_move_out_from_slab_middle_A": {"O": -0.16}}, "structure": {"cell": {"a": 9.881, "b": 5.725, "c": 7.398, "beta": 94.57}, "sites": [["K", "2a", 0, 0, 0], ["K", "4i", 0.331, 0, 0.3125], ["Ca", "2c", 0, 0, 0.5], ["H", "2b", 0, 0.5, 0], ["P", "4i", 0.3396, 0, 0.7529], ["O", "4i", 0.1847, 0, 0.7204], ["O", "4i", 0.3789, 0, 0.9627], ["O", "8j", 0.099, 0.2801, 0.3281]], "relaxed_in": "r²SCAN", "starting_structure": "a calculated one from the Materials Project", "slab": {"atoms": 75, "thickness_A": 24.6, "surface_cell": {"a": 5.73, "b": 7.4, "gamma": 90.0}}}, "ground_state": {"method": "r²SCAN", "program": "dft", "energy_above_hull_meV_per_atom": 0, "magnetic_order": "none"}, "run_times": {"this_property": ["The learned potential PET-OMat, first guess at the structure, which DFT may not use (15 atoms): 8 s on 4 vCPUs (AMD EPYC).", "The learned potential PET-OMat, screening and relaxations of candidate slabs, 3 runs (at most 128 atoms): from 2.4 min (1 face) to 21 min (13 faces) on 16 vCPUs (AMD EPYC), summing to 27 min.", "r²SCAN relaxation in a fixed cell, 6 runs (cell with vacuum): from 34 s (45 atoms, 9 k-points, 7 steps) to 2.2 min (90 atoms, 4 k-points, 8 steps) on 16 vCPUs (Intel Xeon), summing to 8.3 min.", "r²SCAN single point, 10 runs: from 8 s (30 atoms, 48 k-points) to 2.3 min (150 atoms, 6 k-points, cell with vacuum) on 16 vCPUs, summing to 7.3 min.", "r²SCAN single point, 2 runs: 14 s (15 atoms, 60 k-points) and 53 s (45 atoms, 6 k-points, cell with vacuum) on 4 vCPUs (Intel Xeon).", "r²SCAN single point with band energies, 3 runs (cell with vacuum): from 2.1 min (75 atoms, 12 k-points, bands at 22 k-points) to 4.0 min (150 atoms, 6 k-points, bands at 14 k-points) on 16 vCPUs (Intel Xeon), summing to 8.2 min.", "r²SCAN single point with band energies, 2 runs (15 atoms, bands at 1 k-point): 9 s (30 k-points) and 10 s (36 k-points) on 4 vCPUs (Intel Xeon).", "HSE06 single point with band energies (15 atoms, 30 k-points, bands at 1 k-point): 11 s on 16 vCPUs (Intel Xeon).", "HSE06 single point, 3 runs (cell with vacuum): from 30 s (45 atoms, 6 k-points) to 5.0 min (90 atoms, 4 k-points) on 16 vCPUs, summing to 9.1 min.", "Together these used 16 vCPU-hours.", "These runs were for 3 cuts of its faces together."]}}